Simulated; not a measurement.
{"formula": "LiI", "space_group": "Fm-3m", "property": "the electronic and static permittivities, Born charges and optical vibrations at Γ", "method": {"name": "the dielectric response, starting from the crystal as relaxed in r²SCANh", "program": "our DFT code", "run_in": "r²SCANh", "as_run": ["Our DFT code calculated the response to a field and the vibrations at Γ by perturbation theory in r²SCANh, for the relaxed crystal."], "by_quantity": ["birefringence: r²SCANh, of the electrons alone, at long wavelengths; in size", "refractive index: r²SCANh, of the electrons alone, at long wavelengths"], "in_general": "Perturbation theory gives the electronic permittivity and, except in most magnets, the Born charges. Where it can't take the ground state's functional, another stands in. Harmonic vibrations give the ions' part. Against measurements, r²SCAN's electronic permittivity was typically 5% off (HSE06's 2%), at worst 31% high or 66% low, and the top frequency 3%. Across 120 crystals, r²SCAN's static permittivity was typically 4% off below 20, and 21% above. Our DFT code gives the electrons' response and force constants. A repeat uses VASP. Our own scripts take slopes where runs give only forces or Berry phases, impose symmetry and sum rules, find the modes, and apply Gonze and Lee's formulas."}, "notes": ["Our DFT code calculated the response to a field and the vibrations at Γ by perturbation theory in r²SCANh, for the relaxed crystal."], "values": {"electronic_permittivity": 3.74, "static_permittivity": 19.3, "refractive_index": 1.933, "birefringence": 0, "lowest_optical_vibration_at_Γ_in_cm⁻¹": 122, "highest_vibration_at_Γ_without_the_longitudinal_shift_in_cm⁻¹": 122, "highest_vibration_at_Γ_with_the_longitudinal_shift_in_cm⁻¹": 278}, "structure": {"cell": {"a": 6.019}, "sites": [["Li", "4a", 0, 0, 0], ["I", "4b", 0.5, 0.5, 0.5]], "relaxed_in": "r²SCANh", "starting_structure": "a measured one from the Crystallography Open Database"}, "notes_on_the_results": {"notes": ["Electronic permittivity ε∞, with the ions held: 3.74. Well below the gap and above the vibrations, the mean gives a refractive index of 1.933.", "Born charges in e, as means over directions: Li +1.30, I −1.30.", "Static permittivity, with the ions free and the cell held: 19.3. The ions' part comes from the vibration at 122 cm⁻¹, whose kinetic energy is 95% Li.", "Optical vibrations at Γ, without the longitudinal shift, in cm⁻¹: 122* (×3). Those marked * are infrared-active. With the field that a long polar wave brings, the highest frequency in any direction is 278 cm⁻¹."]}, "run_times": {"this_calculation": ["Our DFT code, r²SCANh DFPT Γ-point phonons with their ground state (2 atoms, 6×6×6 k-mesh): 20 s on 16 vCPUs (Intel Xeon).", "Our DFT code, r²SCANh single point (2 atoms, 4×4×4 k-mesh): 3 s on 16 vCPUs (AMD EPYC).", "Our DFT code, r²SCANh DFPT permittivity and Born charges with their ground state, 2 runs (2 atoms): 10 s (4×4×4 k-mesh) and 11 s (6×6×6 k-mesh) on 16 vCPUs.", "Together these used 12 vCPU-minutes."]}}